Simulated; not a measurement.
{"formula": "CaMg2Ag", "space_group": "Cmcm", "property": "surface energy and work function", "of": {"face": "(0 0 1)", "termination": "Mg, with CaAg at 1.61 Å beneath it as cut"}, "method": {"name": "r²SCAN on a slab", "program": "dft", "known_error": "In our r²SCAN tests, work functions were 0.2 eV too low on average and up to 0.7 (37 faces of 16 crystals), and five elements' mean surface energies within 21% of measurement; compounds' are untested."}, "notes": ["The surface stress is rough: in our test on one face of a metal, it went from 0.8 to 1.9 N/m with the mesh and the thickness.", "The slab is bare and stoichiometric. A learned potential (PET-OMat) chose its cut and starting positions, from which r²SCAN relaxed it. A reconstruction may have been missed, and no other thickness was tried."], "structure": {"cell": {"a": 4.433, "b": 10.698, "c": 8.326}, "sites": [["Ca", "4c", 0, 0.0573, 0.25], ["Mg", "8f", 0, 0.3484, 0.0566], ["Ag", "4c", 0, 0.7699, 0.25]], "relaxed_in": "r²SCAN", "starting_structure": "a calculated one from the Open Quantum Materials Database", "slab": {"atoms": 16, "thickness_A": 16.7, "surface_cell": {"a": 4.43, "b": 5.79, "gamma": 67.5}}}, "values": {"surface_energy_J_per_m2": 0.86, "work_function_eV": 3.33, "tensile_surface_stress_averaged_over_directions_N_per_m": 0.3, "outer_atoms_move_out_from_slab_middle_A": {"Mg": -0.14}}, "ground_state": {"method": "r²SCAN", "program": "dft", "energy_above_hull_meV_per_atom": 0, "magnetic_order": "none"}, "notes_on_the_results": {"notes": ["The cut breaks 16.9 Ca–Mg (3.53 Å), 12.7 Mg–Mg (3.20 to 3.38 Å) and 8.4 Mg–Ag (2.85 Å) bonds per nm², for the two new faces together."]}, "run_times": {"this_property": ["The learned potential PET-OMat, first guess at the structure, which DFT may not use (8 atoms): 8 s on 4 vCPUs (Intel Xeon).", "The learned potential PET-OMat, screening and relaxations of candidate slabs, 3 runs (at most 112 atoms): from 40 s (1 face) to 2.2 min (13 faces) on 16 vCPUs, summing to 3.9 min.", "r²SCAN relaxation in a fixed cell, 3 runs (cell with vacuum, 4 steps): from 28 s (16 atoms, 81 k-points) to 1.7 min (40 atoms, 20 k-points) on 16 vCPUs (Intel Xeon), summing to 3.0 min.", "r²SCAN single point, 6 runs: from 16 s (8 atoms, 1,260 k-points) to 67 s (40 atoms, 42 k-points, cell with vacuum) on 16 vCPUs (Intel Xeon), summing to 2.9 min.", "Together these used 2.6 vCPU-hours.", "These runs were for 3 cuts of its faces together."]}}